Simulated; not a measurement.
{"formula": "La2P4O13", "space_group": "C2/c", "property": "elastic stiffness", "method": {"name": "r²SCAN, from the stresses under strains of about 1% with the atoms relaxed, at 0 K", "program": "dft", "known_error": "In our tests of r²SCAN on semiconductors and insulators without moments, the bulk modulus was typically 6% from the measured one (167 crystals), and the shear modulus 4%, mostly too high (57)."}, "notes": ["The constants are the independent ones, in Voigt's notation, with x along a and y in the plane of a and b.", "The first three moduli are a polycrystal's, as Hill's means of Reuss's and Voigt's bounds, and they give the sound speeds and the Debye temperature. The hydrostatic bulk modulus is a single crystal's, in the limit of zero pressure. The minimum conductivity is Cahill's estimate of what vibrations alone would carry in the same solid fully disordered, at high temperature, and isn't the crystal's.", "An elastically stable crystal can still have unstable vibrations.", "The remaining notes are on the crystal's structure and ground state.", "The gap in r²SCAN is typically 20 to 30% too narrow, by our tests."], "caution": "The crystal's structure or ground state is in some doubt; see the notes after the results.", "structure": {"cell": {"a": 12.155, "b": 7.043, "c": 13.385, "beta": 105.49}, "sites": [["La", "8f", 0.1875, 0.0049, 0.0512], ["P", "8f", 0.0073, 0.3444, 0.8617], ["P", "8f", 0.2329, 0.487, 0.6591], ["O", "4e", 0, 0.7449, 0.25], ["O", "8f", 0.0008, 0.1784, 0.5685], ["O", "8f", 0.1003, 0.4778, 0.6573], ["O", "8f", 0.1073, 0.4726, 0.8947], ["O", "8f", 0.2001, 0.0088, 0.2296], ["O", "8f", 0.2421, 0.1804, 0.4034], ["O", "8f", 0.2449, 0.3356, 0.0977]], "relaxed_in": "r²SCAN", "starting_structure": "a calculated one from the Alexandria database"}, "values": {"bulk_modulus_GPa": 56.1, "shear_modulus_GPa": 36.5, "young_modulus_GPa": 90.1, "poisson_ratio": 0.23, "elastically_stable": true, "elastic_constants_GPa": {"C11": 117, "C12": 21.7, "C13": 37.3, "C22": 109, "C23": 23.3, "C33": 145, "C44": 30.5, "C55": 33.6, "C66": 33.3, "C15": -2.7, "C25": -12.0, "C35": -27.1, "C46": -5.6}, "density_g_per_cm3": 3.67, "hydrostatic_bulk_modulus_GPa": 52.8, "bulk_modulus_bounds_GPa": [52.8, 59.4], "shear_modulus_bounds_GPa": [34.4, 38.7], "universal_anisotropy_index": 0.75, "bulk_over_shear_modulus": 1.54, "young_moduli_along_x_y_z_GPa": [104, 100, 112], "linear_compressibilities_along_x_y_z_per_TPa": [5.46, 7.75, 5.73], "longitudinal_sound_speed_km_per_s": 5.35, "transverse_sound_speed_km_per_s": 3.16, "mean_sound_speed_km_per_s": 3.5, "debye_temperature_K": 427, "minimum_lattice_thermal_conductivity_W_per_m_K": 1.1}, "ground_state": {"method": "r²SCAN", "program": "dft", "energy_above_hull_meV_per_atom": 10, "magnetic_order": "none"}, "notes_on_the_results": {"notes": ["The remaining notes are on the crystal's structure and ground state.", "Learned potentials relaxed some other structures of this formula and put them higher, and DFT didn't calculate them, so one may still be lower."]}, "run_times": {"this_property": ["r²SCAN relaxation in a fixed cell for the elastic constants, 9 runs (38 atoms, 32 k-points): from 17 s (2 steps) to 86 s (7 steps) on 16 vCPUs (Intel Xeon), summing to 7.8 min."]}}